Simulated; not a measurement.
{"formula": "LaCr4N4", "space_group": "I4/m", "property": "magnetic moments under pressure", "method": {"name": "r²SCAN, from cells of slightly less and more volume with the shape and atoms relaxed, at 0 K", "program": "dft", "known_error": "In our tests of r²SCAN on three strongly magnetic metals, the net moment's fall with pressure was within 12% of the measured one in two of them, but three times too small in YFe₂, and in 29 crystals whose d ln m/d ln V was 1 or more, another meta-GGA found no magnetic order in half, and typically differed by a factor of two in the rest."}, "notes": ["r²SCAN can give V, Cr or Mn moments that are too large, or that the real metal lacks, and may then make it far too soft. In one test, on ten metals in which a third or more of the atoms were of those elements and had at least 1 μB, three bulk moduli were 24 to 43% below the measured ones, and the rest within 18%.", "The remaining notes are on the crystal's structure and ground state.", "r²SCAN can give a metal moments that are too large, or that the real one lacks, and can choose the wrong order.", "r²SCAN puts the magnetic metals Cr, Fe and Co too low in energy beside many of their compounds, so this crystal's energy above the hull may be too high."], "structure": {"cell": {"a": 8.032, "c": 3.122}, "sites": [["La", "2a", 0, 0, 0], ["Cr", "8h", 0.1637, 0.384, 0], ["N", "8h", 0.2636, 0.6094, 0]], "relaxed_in": "r²SCAN", "starting_structure": "a calculated one, made by putting other elements into a structure from the Materials Project or the Crystallography Open Database and relaxing it with the learned potential PET-OMat"}, "values": {"log_moment_slope_with_log_volume": 1.09, "hydrostatic_bulk_modulus_GPa": 182}, "ground_state": {"method": "r²SCAN", "program": "dft", "energy_above_hull_meV_per_atom": 76, "magnetic_order": "antiferromagnetic"}, "notes_on_the_results": {"notes": ["With 2% less and more volume (steps of 0.02 in ln V), and the shape and atoms relaxed, in the same magnetic order, the pressure changes by +3.82 and −3.48 GPa, which is a bulk modulus of 182 GPa. Each 1% of volume changes a by 0.33% and c by 0.34%.", "The integral of the spin density's size, which is 1.21 μB per atom, changes by −2.19% when squeezed and by +2.16% when stretched, so d ln m/d ln V is 1.09."]}, "run_times": {"this_property": ["r²SCAN relaxation in a fixed cell, 5 runs (9 atoms, 1,029 k-points, spin-polarised): from 14 s (2 steps) to 57 s (4 steps) on 16 vCPUs, summing to 3.2 min."]}}